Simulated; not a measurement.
{"formula": "Y5Sc3", "space_group": "Cmmm", "property": "magnetic ground state among collinear orders", "method": {"name": "r²SCAN", "program": "dft", "known_error": "On metals with no moment on V to Ni or in an f shell in our tests, it told rightly whether a magnet has a net moment or is an antiferromagnet in 4 of 7, gave moments to 7 of 18 that have no magnetic order, and made weak magnets' moments several times too large. Its competing phases and elements may have used any of our builds. Put on one zero, their energies agreed within 0.13 meV per atom in nine of ten, but about one magnetic run in fifty ended in another state."}, "notes": ["The moments are spins alone, and a site's is that within a sphere whose radius is about 0.4 of its atom's shortest bond.", "A label such as Y1 counts that element's sites, in the structure's order.", "r²SCAN can give a metal moments that are too large, or that the real one lacks, and can choose the wrong order."], "caution": "Some of these results are doubtful; see the notes after them.", "structure": {"cell": {"a": 9.49, "b": 10.187, "c": 5.077}, "sites": [["Y", "2a", 0, 0, 0], ["Y", "4e", 0.25, 0.25, 0], ["Y", "4h", 0.2568, 0, 0.5], ["Sc", "2b", 0.5, 0, 0], ["Sc", "4j", 0, 0.2545, 0.5]], "relaxed_in": "r²SCAN", "starting_structure": "a calculated one from the Alexandria database"}, "values": {"magnetic_order": "antiferromagnetic", "kind_of_order_is_decided_in_this_method": true, "net_moment_μB_per_formula_unit": 0.0, "site_moments_μB": {"Y1": [0.53, -0.53], "Y3": [0.09, -0.09], "Sc1": [0.71, -0.71], "Sc2": [0.75, -0.75]}, "list_of_orders": [{"order": "the ground state's order (spins opposed in all of the Sc1–Y1 pairs at 4.90 Å and none at 4.95 Å)", "energy_meV_per_magnetic_atom": -43}, {"order": "spins opposed in half of the Sc1–Y3 pairs at 3.47 Å, half of the Sc2–Y3 pairs at 3.55 Å and all of the Y2–Y2 pairs at 5.00 Å (0.3 μB on Sc)", "energy_meV_per_magnetic_atom": -33}, {"order": "spins opposed in none of the Sc1–Y1 pairs at 4.90 Å and all at 4.95 Å (0.7 μB on only 1/3 of the Sc)", "energy_meV_per_magnetic_atom": -32}, {"order": "parallel spins (0.4 to 0.7 μB on Sc)", "energy_meV_per_magnetic_atom": 0}]}, "ground_state": {"method": "r²SCAN", "program": "dft", "energy_above_hull_meV_per_atom": 86}, "notes_on_the_results": {"notes": ["By their coarse meshes of k-points, the list's energies can be several meV off.", "Spins are parallel out to 3.63 Å, and opposed in all of the Sc1–Y1 pairs at 4.75 Å and in all of the Sc2–Sc2 pairs at 4.75 Å. The spins form alternating (100) layers, 4.7 Å apart.", "This is the lowest state found from 14 collinear starts. The list's distances and energies, per magnetic atom, are from rougher runs with fewer k-points, on the structure relaxed from parallel spins. With the two compared states relaxed and with the full k-points, this state lies 54 meV per magnetic atom below parallel spins. The list leaves out further states, from −31 up. The atoms that count as magnetic here are 1/5 of the Y and all of the Sc."]}}